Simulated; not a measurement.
{"formula": "La2Ni5C3", "space_group": "P4/mbm", "property": "orbital make-up of the electronic states", "method": {"name": "r²SCAN, with Löwdin's projections of the states", "program": "our DFT code", "known_error": "In our tests on 61 crystals, our DFT code and VASP agreed within 0.05 eV on a centre and 1 point on a share nine times in ten, but another choice of orbitals often changes a share by 10 to 60% of itself, and typically moves a centre by 0.1 eV, or by 0.3 for an early metal's d and 0.7 for a metal's p."}, "notes": ["Our DFT code projects the states on free atoms' orbitals, made orthogonal by Löwdin's method, and our own script averages over energy, so counts and shares are approximate.", "A shell's centre is the mean energy of the middle 80% of its filled states, over all its element's atoms, and its marks are the means around their 10% and 90% points. Its count includes its share of the bonds, so a formally empty shell has one too.", "Energies are from the Fermi level, and states are counted down to −12 eV, or −17 for La 5d and C 2p. A shell may have gaps between its marks, so its centre is a mean and needn't be a level. Weight in a distant band can pull a mark far out, and the centre too.", "Densities of states are of both spins, and are converged to about 5%, except beside narrow peaks and in dips. Those at the Fermi level are averaged over about 0.1 eV, so beside a steep edge they take in its tail.", "The rest of the states lies in shells that aren't named, such as most elements' outer s, or in no orbital, as between the atoms. Most metals' empty p shells aren't projected on, so their neighbours' counts and shares take in part of that weight.", "The d shell of La is wide enough to take in part of the neighbours' states, so its weight in the filled states and at the Fermi level can be too high.", "The f shell of La is empty in the free atom, so its count is mixed in from other states, and its weight in the filled states and at the Fermi level depends much on the projection."], "structure": {"cell": {"a": 8.266, "c": 4.032}, "sites": [["La", "4g", 0.1627, 0.6627, 0], ["Ni", "2a", 0, 0, 0], ["Ni", "8j", 0.0749, 0.2127, 0.5], ["C", "2b", 0, 0, 0.5], ["C", "4h", 0.4419, 0.9419, 0.5]], "relaxed_in": "r²SCAN", "starting_structure": "a measured one from the Crystallography Open Database"}, "values": {"filled_shells": {"La 5d": {"electrons_per_atom": 2.1, "centre_eV": -2.84, "lower_mark_eV": -7.0, "upper_mark_eV": -0.6}, "La 4f": {"electrons_per_atom": 0.2, "centre_eV": -2.08, "lower_mark_eV": -4.6, "upper_mark_eV": -0.6}, "Ni 3d": {"electrons_per_atom": 8.7, "centre_eV": -2.14, "lower_mark_eV": -3.9, "upper_mark_eV": -1.0}, "C 2p": {"electrons_per_atom": 3.4, "centre_eV": -5.12, "lower_mark_eV": -8.2, "upper_mark_eV": -1.5}}, "states_at_the_fermi_level_per_eV_per_atom": 0.23, "mean_states_per_eV_per_atom_in_ranges_from_the_fermi_level": {"−1.5 to 0 eV": 0.87, "−0.3 to 0 eV": 0.4, "0 to 0.3 eV": 0.23, "0 to 1.5 eV": 0.44}, "shares_at_the_fermi_level_percent": {"Ni 3d": 52, "La 5d": 16, "C 2p": 16, "La 4f": 2, "the rest": 15}, "states_at_the_fermi_level_per_eV_per_atom_of_its_element": {"La 5d": 0.18, "La 4f": 0.018, "Ni 3d": 0.24, "C 2p": 0.12}}, "ground_state": {"method": "r²SCAN", "program": "our DFT code", "energy_above_hull_meV_per_atom": 0, "magnetic_order": "none"}, "notes_on_the_results": {"notes": ["Within 1.5 eV of the Fermi level the density of states, per eV and atom and averaged over about 0.1 eV, is highest (1.95) at the lower end of that range. Within 1.5 eV of the Fermi level it is lowest (0.20) at +0.05 eV."]}, "run_times": {"this_property": ["Our DFT code, r²SCAN single point with density of states (20 atoms, 225 k-points, 1,024-point k-mesh for the density of states): 37 s on 16 vCPUs (AMD EPYC)."]}}